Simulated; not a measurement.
{"material": "amorphous Lu₂O₃ on Si", "family": "amorphous insulators on silicon, germanium and other cubic channels", "design": {"channel": "Si", "host": "Lu", "guest": null, "share": 0.5, "nitrogen": 0}, "what": "one periodic stack of amorphous Lu₂O₃ and Si(001), with two interfaces", "formula": "Lu44O82Si88", "method": "A stack is periodic, with two abrupt interfaces on Si(001), and has no native oxide, interlayer, hydrogen or fixed charge. The insulator has just enough extra anions to take the electrons of the faces' cut bonds. The insulator was melted and quenched between the faces by the learned potential PET-MAD, with every mass set to 25 u, under restraints that keep the channel whole, its back bonds free of anions, the anions apart and the film unpolarised. Then r²SCAN relaxed it for up to about eight steps at one k-point, with the channel's inner planes held, and lined up the two sides by the potentials at their atoms. The insulator's edges are medians over 6 cells of the glass alone, which PET-MAD quenched and r²SCAN relaxed. They are from PBE0 with 1/ε∞ of exact exchange, in one snapshot of PET-MAD's zero-point and 300 K vibrations. The channel's edges are HSE06's at r²SCAN's lattice, with the valence edge raised as spin–orbit coupling raises r²SCAN's. The code is our DFT code, but for the channel's lattice and spin–orbit shift and the glass's ε∞, which are VASP's.", "check_against_measurements": {"summary": "This method failed its check, against internal photoemission from one group on 12 channels and photoemission from seven groups on silicon. Between channels, a change in the insulator's conduction edge over the channel's valence edge was 0.68 eV off (root mean square), where 0.5 was allowed and predicting no change gives 0.70. A change of insulator was 0.69 eV off for electrons, against 0.64, and 0.87 for holes, against 0.92. Without silica, both were about twice as far off as predicting no change. Against internal photoemission, the conduction edges of insulators other than silica lay 0.5 eV too low on silicon, on average, and 0.5 eV too high on germanium. Barriers for holes were 0.7 eV too high on average, and Al₂O₃'s and HfO₂'s on silicon 0.9 to 2.3 eV too high. Nine of the alloy channels weren't compared, SiGe among them. The channel's gap, which the barrier for electrons subtracts, is unchecked, as are the density, the permittivity and the bonds.", "properties": {}}, "caveats": ["The potential feels no long-range field, and it sets where the ions near the interface end up, and so the interface's dipole. Melting eight pairs again in r²SCAN moved their mean barriers by up to 0.7 eV, and the standard errors leave that out.", "A stack has a gap if r²SCAN gives it over 0.3 eV at its one k-point. The others are averaged in, and the mean is unsound if they are the majority.", "By our own rule, a cell is partly crystallised if its cations' strongest Bragg peak is over half a perfect crystal's. Glassy ones have 0.15 to 0.4 of it, and some lie between.", "The hybrid's gaps of these glasses can miss those of real films by about 2 eV either way. Silica's is 9.9 eV against a measured 8.9 (Afanas'ev and Stesmans, 2000)."], "against_photoemission": "In this design's mean, the insulator's conduction edge over the channel's valence edge is 0.21 eV below one group's measured value, and the barrier for holes is 0.30 eV above what follows from that group's gap of the insulator.", "this_stack": {"electron_barrier_ev": 1.389, "hole_barrier_ev": 2.988, "r2scan_gap_at_one_k_point_ev": 1.233}, "mean_of_all_stacks": {"electron_barrier_ev": 1.777, "hole_barrier_ev": 2.6, "percent_with_a_gap": 90.0}, "partly_crystallised": false, "strongest_bragg_peak_of_the_cations": 0.416, "mean_atom_of_the_channel_faces": {"bonds_to_insulator_anions": 2.062, "bonds_to_insulator_cations": 0.0, "bonds_along_the_face": 0.0, "share_with_under_four_bonds": 0.062}, "largest_force_left_ev_angstrom": 0.019, "quench_ps": 13.8, "structure_from_learned_potential": {"lattice_angstrom": [[10.88, 0.0, 0.0], [0.0, 10.88, 0.0], [0.0, 0.0, 30.17]], "sites_fractional": [["Si", 0.9733, 0.9883, 0.4533], ["Si", 0.2701, 0.2779, 0.4498], ["Si", 0.0349, 0.5265, 0.4533], ["Si", 0.224, 0.7525, 0.4509], ["Si", 0.5194, 0.0369, 0.4464], ["Si", 0.725, 0.2438, 0.4455], ["Si", 0.4815, 0.4863, 0.4507], ["Si", 0.7572, 0.7908, 0.4587], ["Si", 0.1297, 0.3854, 0.4046], ["Si", 0.3708, 0.1338, 0.4038], ["Si", 0.1118, 0.8816, 0.4051], ["Si", 0.3764, 0.6401, 0.4096], ["Si", 0.6175, 0.3827, 0.4018], ["Si", 0.8739, 0.1308, 0.4065], ["Si", 0.63, 0.8884, 0.4056], ["Si", 0.8703, 0.6325, 0.4149], ["Si", 0.003, 0.2541, 0.3618], ["Si", 0.2471, 0.0009, 0.3613], ["Si", 0.9928, 0.7474, 0.3622], ["Si", 0.258, 0.5087, 0.361], ["Si", 0.4986, 0.2517, 0.3583], ["Si", 0.7551, 0.0053, 0.3595], ["Si", 0.5044, 0.7557, 0.3625], ["Si", 0.7545, 0.5078, 0.363], ["Si", 0.125, 0.125, 0.3155], ["Si", 0.375, 0.375, 0.3155], ["Si", 0.125, 0.625, 0.3155], ["Si", 0.375, 0.875, 0.3155], ["Si", 0.625, 0.125, 0.3155], ["Si", 0.875, 0.375, 0.3155], ["Si", 0.625, 0.625, 0.3155], ["Si", 0.875, 0.875, 0.3155], ["Si", 0.0, 0.0, 0.2705], ["Si", 0.25, 0.25, 0.2705], ["Si", 0.0, 0.5, 0.2705], ["Si", 0.25, 0.75, 0.2705], ["Si", 0.5, 0.0, 0.2705], ["Si", 0.75, 0.25, 0.2705], ["Si", 0.5, 0.5, 0.2705], ["Si", 0.75, 0.75, 0.2705], ["Si", 0.125, 0.375, 0.2254], ["Si", 0.375, 0.125, 0.2254], ["Si", 0.125, 0.875, 0.2254], ["Si", 0.375, 0.625, 0.2254], ["Si", 0.625, 0.375, 0.2254], ["Si", 0.875, 0.125, 0.2254], ["Si", 0.625, 0.875, 0.2254], ["Si", 0.875, 0.625, 0.2254], ["Si", 0.0, 0.25, 0.1803], ["Si", 0.25, 0.0, 0.1803], ["Si", 0.0, 0.75, 0.1803], ["Si", 0.25, 0.5, 0.1803], ["Si", 0.5, 0.25, 0.1803], ["Si", 0.75, 0.0, 0.1803], ["Si", 0.5, 0.75, 0.1803], ["Si", 0.75, 0.5, 0.1803], ["Si", 0.125, 0.125, 0.1352], ["Si", 0.375, 0.375, 0.1352], ["Si", 0.125, 0.625, 0.1352], ["Si", 0.375, 0.875, 0.1352], ["Si", 0.625, 0.125, 0.1352], ["Si", 0.875, 0.375, 0.1352], ["Si", 0.625, 0.625, 0.1352], ["Si", 0.875, 0.875, 0.1352], ["Si", 0.9973, 0.0003, 0.0877], ["Si", 0.2493, 0.2449, 0.088], ["Si", 0.9999, 0.4987, 0.089], ["Si", 0.2485, 0.7511, 0.0922], ["Si", 0.5008, 0.9992, 0.0897], ["Si", 0.7591, 0.2376, 0.0892], ["Si", 0.5046, 0.4979, 0.0925], ["Si", 0.752, 0.7442, 0.0878], ["Si", 0.1222, 0.3716, 0.0432], ["Si", 0.3756, 0.1161, 0.0422], ["Si", 0.1281, 0.8742, 0.0455], ["Si", 0.3712, 0.6184, 0.0513], ["Si", 0.6296, 0.3692, 0.0501], ["Si", 0.87, 0.1074, 0.0359], ["Si", 0.6113, 0.8594, 0.0455], ["Si", 0.8759, 0.6178, 0.0401], ["Si", 0.9862, 0.2676, 0.9942], ["Si", 0.2745, 0.9672, 0.9971], ["Si", 0.0369, 0.7203, 0.002], ["Si", 0.2585, 0.4992, 0.0033], ["Si", 0.4788, 0.2763, 0.0057], ["Si", 0.7192, 0.9515, 0.989], ["Si", 0.4688, 0.7469, 0.002], ["Si", 0.7615, 0.4668, 0.9989], ["O", 0.0254, 0.9357, 0.7396], ["O", 0.6139, 0.1496, 0.4642], ["Lu", 0.1934, 0.3715, 0.9055], ["O", 0.8677, 0.1829, 0.5695], ["Lu", 0.9245, 0.4239, 0.7173], ["O", 0.9485, 0.1268, 0.8056], ["O", 0.6101, 0.7851, 0.679], ["Lu", 0.7363, 0.4897, 0.6353], ["O", 0.8616, 0.3676, 0.8381], ["O", 0.487, 0.7663, 0.5723], ["Lu", 0.8927, 0.358, 0.5438], ["O", 0.0764, 0.4427, 0.7736], ["O", 0.8093, 0.6247, 0.8636], ["Lu", 0.2387, 0.5232, 0.7351], ["Lu", 0.7619, 0.2076, 0.808], ["Lu", 0.2642, 0.9659, 0.8829], ["O", 0.3337, 0.5827, 0.6735], ["O", 0.7339, 0.1786, 0.8785], ["O", 0.1061, 0.5336, 0.881], ["Lu", 0.1485, 0.6368, 0.6442], ["O", 0.0289, 0.0445, 0.4991], ["Lu", 0.9641, 0.1808, 0.8823], ["O", 0.6931, 0.4981, 0.9524], ["O", 0.5994, 0.3326, 0.7956], ["O", 0.5404, 0.2747, 0.9557], ["O", 0.9788, 0.0741, 0.6433], ["O", 0.7615, 0.9477, 0.5922], ["Lu", 0.4222, 0.0514, 0.7969], ["O", 0.8679, 0.8906, 0.4728], ["O", 0.3725, 0.385, 0.4653], ["O", 0.022, 0.4518, 0.4995], ["O", 0.08, 0.2248, 0.7161], ["O", 0.062, 0.38, 0.5825], ["O", 0.2239, 0.2309, 0.4981], ["Lu", 0.4387, 0.4225, 0.6561], ["O", 0.3735, 0.9894, 0.5729], ["O", 0.0535, 0.2691, 0.9455], ["O", 0.8096, 0.2587, 0.7405], ["O", 0.2874, 0.5187, 0.9471], ["O", 0.0009, 0.7941, 0.6537], ["Lu", 0.1425, 0.9533, 0.6382], ["O", 0.0654, 0.0005, 0.8792], ["Lu", 0.6777, 0.6794, 0.9161], ["Lu", 0.1862, 0.6693, 0.9189], ["O", 0.4647, 0.9832, 0.4914], ["O", 0.8306, 0.5484, 0.7694], ["O", 0.2278, 0.0144, 0.9501], ["Lu", 0.6201, 0.6264, 0.5513], ["O", 0.6797, 0.7677, 0.5038], ["Lu", 0.698, 0.4896, 0.827], ["O", 0.1586, 0.7034, 0.7246], ["Lu", 0.9755, 0.5404, 0.827], ["O", 0.7332, 0.058, 0.6882], ["Lu", 0.9362, 0.008, 0.5644], ["Lu", 0.6161, 0.9451, 0.7293], ["O", 0.2722, 0.7966, 0.6338], ["Lu", 0.7248, 0.2069, 0.9464], ["Lu", 0.6113, 0.2752, 0.7199], ["Lu", 0.408, 0.3772, 0.8084], ["O", 0.184, 0.1347, 0.5919], ["O", 0.0296, 0.7661, 0.9494], ["Lu", 0.5782, 0.3154, 0.5331], ["O", 0.3667, 0.8494, 0.9853], ["Lu", 0.6316, 0.9985, 0.8742], ["O", 0.7125, 0.4175, 0.5682], ["Lu", 0.1004, 0.2522, 0.7889], ["O", 0.6371, 0.0359, 0.8006], ["Lu", 0.3926, 0.1728, 0.6039], ["Lu", 0.8019, 0.7949, 0.6386], ["Lu", 0.9229, 0.0956, 0.7122], ["Lu", 0.2128, 0.4209, 0.5445], ["Lu", 0.0798, 0.2666, 0.6381], ["O", 0.8861, 0.0897, 0.9394], ["O", 0.5156, 0.6714, 0.959], ["O", 0.8365, 0.9204, 0.8579], ["Lu", 0.2816, 0.7827, 0.5618], ["O", 0.2967, 0.2169, 0.7867], ["O", 0.2238, 0.5985, 0.5763], ["O", 0.8387, 0.6138, 0.6838], ["O", 0.2577, 0.8343, 0.4939], ["Lu", 0.963, 0.7469, 0.7291], ["O", 0.8542, 0.3487, 0.983], ["Lu", 0.451, 0.7057, 0.8289], ["O", 0.5554, 0.5537, 0.8737], ["O", 0.6391, 0.0324, 0.9534], ["O", 0.7726, 0.8197, 0.7463], ["O", 0.6144, 0.6485, 0.793], ["O", 0.855, 0.3316, 0.653], ["O", 0.583, 0.1425, 0.5702], ["O", 0.2209, 0.9658, 0.8064], ["O", 0.1223, 0.2632, 0.8569], ["O", 0.3474, 0.5596, 0.7951], ["O", 0.1135, 0.905, 0.5689], ["O", 0.9756, 0.7439, 0.8037], ["Lu", 0.4555, 0.716, 0.6421], ["O", 0.3963, 0.374, 0.7274], ["Lu", 0.5591, 0.948, 0.5506], ["O", 0.3762, 0.3838, 0.9973], ["Lu", 0.3056, 0.1944, 0.7136], ["O", 0.6229, 0.4657, 0.6959], ["O", 0.763, 0.3109, 0.491], ["O", 0.5471, 0.5066, 0.4988], ["O", 0.3968, 0.3379, 0.5661], ["O", 0.1372, 0.6343, 0.4661], ["Lu", 0.0174, 0.9405, 0.8133], ["Lu", 0.2416, 0.8752, 0.7433], ["Lu", 0.2193, 0.0443, 0.5282], ["O", 0.6089, 0.8044, 0.8656], ["O", 0.2867, 0.284, 0.6513], ["O", 0.7721, 0.8373, 0.9579], ["O", 0.4406, 0.0344, 0.8656], ["O", 0.557, 0.2529, 0.6497], ["O", 0.3739, 0.3676, 0.8789], ["O", 0.0887, 0.4751, 0.6803], ["Lu", 0.9292, 0.9143, 0.9198], ["O", 0.4347, 0.8641, 0.7682], ["O", 0.2589, 0.0089, 0.6936], ["Lu", 0.4787, 0.4593, 0.9295], ["O", 0.1433, 0.6158, 0.9936], ["Lu", 0.7691, 0.7725, 0.8176], ["Lu", 0.7326, 0.155, 0.6226], ["Lu", 0.6805, 0.6346, 0.7275], ["O", 0.4886, 0.1148, 0.7312], ["O", 0.7716, 0.6559, 0.5947], ["O", 0.5424, 0.5542, 0.6162], ["O", 0.2994, 0.7735, 0.877]]}, "structure_after_r2scan": {"lattice_angstrom": [[10.88, 0.0, 0.0], [0.0, 10.88, 0.0], [0.0, 0.0, 30.17]], "sites_fractional": [["Si", 0.9769, 0.9855, 0.4524], ["Si", 0.2695, 0.2761, 0.4493], ["Si", 0.0374, 0.5253, 0.4532], ["Si", 0.2268, 0.7497, 0.4501], ["Si", 0.5184, 0.039, 0.4469], ["Si", 0.7274, 0.242, 0.4451], ["Si", 0.4808, 0.4826, 0.4516], ["Si", 0.7587, 0.7912, 0.4582], ["Si", 0.1285, 0.3838, 0.4045], ["Si", 0.3714, 0.1336, 0.4035], ["Si", 0.1144, 0.8793, 0.4047], ["Si", 0.3787, 0.6377, 0.4098], ["Si", 0.6179, 0.3812, 0.4025], ["Si", 0.8757, 0.129, 0.4065], ["Si", 0.6287, 0.8884, 0.4064], ["Si", 0.8709, 0.6313, 0.4156], ["Si", 0.0027, 0.2534, 0.3613], ["Si", 0.2474, 0.0006, 0.3609], ["Si", 0.993, 0.7465, 0.362], ["Si", 0.2581, 0.5072, 0.361], ["Si", 0.4994, 0.252, 0.3581], ["Si", 0.7544, 0.0043, 0.3597], ["Si", 0.5045, 0.7553, 0.3623], ["Si", 0.754, 0.5073, 0.363], ["Si", 0.125, 0.125, 0.3155], ["Si", 0.375, 0.375, 0.3155], ["Si", 0.125, 0.625, 0.3155], ["Si", 0.375, 0.875, 0.3155], ["Si", 0.625, 0.125, 0.3155], ["Si", 0.875, 0.375, 0.3155], ["Si", 0.625, 0.625, 0.3155], ["Si", 0.875, 0.875, 0.3155], ["Si", 0.0, 0.0, 0.2705], ["Si", 0.25, 0.25, 0.2705], ["Si", 0.0, 0.5, 0.2705], ["Si", 0.25, 0.75, 0.2705], ["Si", 0.5, 0.0, 0.2705], ["Si", 0.75, 0.25, 0.2705], ["Si", 0.5, 0.5, 0.2705], ["Si", 0.75, 0.75, 0.2705], ["Si", 0.125, 0.375, 0.2254], ["Si", 0.375, 0.125, 0.2254], ["Si", 0.125, 0.875, 0.2254], ["Si", 0.375, 0.625, 0.2254], ["Si", 0.625, 0.375, 0.2254], ["Si", 0.875, 0.125, 0.2254], ["Si", 0.625, 0.875, 0.2254], ["Si", 0.875, 0.625, 0.2254], ["Si", 0.0, 0.25, 0.1803], ["Si", 0.25, 0.0, 0.1803], ["Si", 0.0, 0.75, 0.1803], ["Si", 0.25, 0.5, 0.1803], ["Si", 0.5, 0.25, 0.1803], ["Si", 0.75, 0.0, 0.1803], ["Si", 0.5, 0.75, 0.1803], ["Si", 0.75, 0.5, 0.1803], ["Si", 0.125, 0.125, 0.1352], ["Si", 0.375, 0.375, 0.1352], ["Si", 0.125, 0.625, 0.1352], ["Si", 0.375, 0.875, 0.1352], ["Si", 0.625, 0.125, 0.1352], ["Si", 0.875, 0.375, 0.1352], ["Si", 0.625, 0.625, 0.1352], ["Si", 0.875, 0.875, 0.1352], ["Si", 0.9985, 0.9994, 0.0879], ["Si", 0.25, 0.2446, 0.0881], ["Si", 0.001, 0.4975, 0.0889], ["Si", 0.2498, 0.7501, 0.0924], ["Si", 0.5016, 0.9984, 0.0898], ["Si", 0.7599, 0.2368, 0.089], ["Si", 0.5052, 0.4972, 0.0928], ["Si", 0.7528, 0.7439, 0.0881], ["Si", 0.1233, 0.3706, 0.0429], ["Si", 0.376, 0.1147, 0.0421], ["Si", 0.1291, 0.8733, 0.0458], ["Si", 0.3733, 0.6179, 0.0516], ["Si", 0.6301, 0.369, 0.0503], ["Si", 0.8721, 0.1061, 0.0355], ["Si", 0.6135, 0.8593, 0.0456], ["Si", 0.876, 0.6174, 0.0399], ["Si", 0.9866, 0.2655, 0.994], ["Si", 0.2761, 0.9635, 0.9976], ["Si", 0.0387, 0.7193, 0.0025], ["Si", 0.2605, 0.4995, 0.0037], ["Si", 0.4798, 0.2754, 0.0063], ["Si", 0.7219, 0.9516, 0.9894], ["Si", 0.472, 0.7456, 0.0024], ["Si", 0.7627, 0.4645, 0.9993], ["O", 0.035, 0.9274, 0.7399], ["O", 0.6146, 0.1506, 0.4648], ["Lu", 0.1969, 0.3717, 0.9064], ["O", 0.8746, 0.1752, 0.5688], ["Lu", 0.9324, 0.415, 0.7161], ["O", 0.9538, 0.1205, 0.8037], ["O", 0.6145, 0.7756, 0.6805], ["Lu", 0.7449, 0.4883, 0.6354], ["O", 0.87, 0.3563, 0.8395], ["O", 0.4946, 0.7586, 0.572], ["Lu", 0.9016, 0.3513, 0.5437], ["O", 0.0838, 0.4354, 0.773], ["O", 0.816, 0.6174, 0.8644], ["Lu", 0.2479, 0.5141, 0.7347], ["Lu", 0.7647, 0.1962, 0.8066], ["Lu", 0.2707, 0.964, 0.8829], ["O", 0.3408, 0.5728, 0.6727], ["O", 0.7343, 0.1741, 0.8777], ["O", 0.111, 0.5341, 0.8817], ["Lu", 0.1542, 0.6277, 0.6439], ["O", 0.0384, 0.0372, 0.498], ["Lu", 0.9654, 0.1878, 0.881], ["O", 0.6958, 0.4949, 0.9521], ["O", 0.6041, 0.3265, 0.7969], ["O", 0.541, 0.273, 0.9562], ["O", 0.9883, 0.0673, 0.6426], ["O", 0.7686, 0.9426, 0.5901], ["Lu", 0.4291, 0.0422, 0.7966], ["O", 0.8694, 0.8906, 0.4725], ["O", 0.3657, 0.3881, 0.4662], ["O", 0.0277, 0.4489, 0.4993], ["O", 0.0865, 0.2155, 0.7157], ["O", 0.0737, 0.3688, 0.5812], ["O", 0.2285, 0.2239, 0.4977], ["Lu", 0.4442, 0.4132, 0.6529], ["O", 0.3837, 0.978, 0.5741], ["O", 0.0556, 0.2738, 0.9455], ["O", 0.806, 0.2425, 0.7377], ["O", 0.2922, 0.521, 0.9477], ["O", 0.0062, 0.7906, 0.6548], ["Lu", 0.1522, 0.9458, 0.637], ["O", 0.0732, 0.0028, 0.8783], ["Lu", 0.6862, 0.6778, 0.9173], ["Lu", 0.1899, 0.6705, 0.9198], ["O", 0.4613, 0.9908, 0.4928], ["O", 0.8345, 0.532, 0.771], ["O", 0.2281, 0.0085, 0.9502], ["Lu", 0.6295, 0.6212, 0.5515], ["O", 0.6824, 0.7685, 0.504], ["Lu", 0.7048, 0.4821, 0.8285], ["O", 0.1673, 0.694, 0.7249], ["Lu", 0.9827, 0.5332, 0.8272], ["O", 0.7518, 0.0203, 0.6831], ["Lu", 0.9454, 0.0005, 0.5629], ["Lu", 0.6251, 0.9356, 0.7296], ["O", 0.2788, 0.7867, 0.6338], ["Lu", 0.7253, 0.2075, 0.9452], ["Lu", 0.608, 0.2791, 0.7215], ["Lu", 0.4126, 0.3696, 0.8107], ["O", 0.1947, 0.1236, 0.5914], ["O", 0.0315, 0.7662, 0.9499], ["Lu", 0.5893, 0.309, 0.5338], ["O", 0.3695, 0.8471, 0.9852], ["Lu", 0.6364, 0.993, 0.8752], ["O", 0.7236, 0.4182, 0.5674], ["Lu", 0.1081, 0.245, 0.7885], ["O", 0.6457, 0.0247, 0.8008], ["Lu", 0.4017, 0.1614, 0.6037], ["Lu", 0.8034, 0.8067, 0.6412], ["Lu", 0.9321, 0.083, 0.7117], ["Lu", 0.2238, 0.4117, 0.5431], ["Lu", 0.0898, 0.2567, 0.637], ["O", 0.8919, 0.0975, 0.9391], ["O", 0.5216, 0.6706, 0.9594], ["O", 0.8448, 0.9156, 0.8591], ["Lu", 0.2884, 0.7722, 0.5614], ["O", 0.3045, 0.2107, 0.7868], ["O", 0.2318, 0.5885, 0.5763], ["O", 0.853, 0.5992, 0.6866], ["O", 0.2653, 0.8292, 0.4934], ["Lu", 0.9719, 0.7385, 0.729], ["O", 0.855, 0.3472, 0.9829], ["Lu", 0.4577, 0.6978, 0.83], ["O", 0.5595, 0.5515, 0.8743], ["O", 0.6419, 0.032, 0.9534], ["O", 0.7813, 0.8098, 0.747], ["O", 0.6221, 0.6417, 0.7939], ["O", 0.8632, 0.3266, 0.6514], ["O", 0.5929, 0.135, 0.5705], ["O", 0.2287, 0.9607, 0.8058], ["O", 0.1277, 0.2657, 0.8566], ["O", 0.3546, 0.5509, 0.7957], ["O", 0.1233, 0.896, 0.5681], ["O", 0.9821, 0.736, 0.804], ["Lu", 0.4636, 0.7065, 0.6418], ["O", 0.4062, 0.3651, 0.7266], ["Lu", 0.5675, 0.9401, 0.5493], ["O", 0.3772, 0.383, 0.9975], ["Lu", 0.3131, 0.1852, 0.7135], ["O", 0.6263, 0.464, 0.6942], ["O", 0.7701, 0.3061, 0.4909], ["O", 0.5485, 0.4998, 0.4997], ["O", 0.4062, 0.3292, 0.5672], ["O", 0.1381, 0.6341, 0.4662], ["Lu", 0.025, 0.9349, 0.8137], ["Lu", 0.2497, 0.8663, 0.7427], ["Lu", 0.2328, 0.0344, 0.5266], ["O", 0.6151, 0.7992, 0.8663], ["O", 0.2945, 0.2725, 0.6513], ["O", 0.7772, 0.8397, 0.9576], ["O", 0.4471, 0.0328, 0.8654], ["O", 0.5661, 0.2426, 0.6506], ["O", 0.3784, 0.366, 0.8805], ["O", 0.0997, 0.4646, 0.6801], ["Lu", 0.9384, 0.9207, 0.921], ["O", 0.4417, 0.8558, 0.7686], ["O", 0.2688, 0.0002, 0.6932], ["Lu", 0.4829, 0.4599, 0.9309], ["O", 0.1459, 0.616, 0.9935], ["Lu", 0.7769, 0.7676, 0.8188], ["Lu", 0.7427, 0.146, 0.6232], ["Lu", 0.6897, 0.6251, 0.7287], ["O", 0.499, 0.1069, 0.7313], ["O", 0.7711, 0.661, 0.5987], ["O", 0.5476, 0.545, 0.6142], ["O", 0.3053, 0.7724, 0.8774]]}, "definitions": "The barrier for holes is the channel's valence edge less the insulator's, and that for electrons is the insulator's conduction edge less the channel's. By our own rule, the glass's valence edge passes over one filled level for every 20 anions, which in oxides usually puts it 0.2 to 0.7 eV under the highest, and with nitrogen can put it further. Its conduction edge passes over up to as many empty levels that are spread over fewer than ten atoms.", "run_times": ["r²SCAN and HSE06 on the channel's crystal in our DFT code (8 atoms): 26 s on 16 vCPUs (Intel Xeon).", "melt, quench and vibrations of the glass with PET-MAD, 6 runs (100 atoms): 776 to 1,995 s each on 4 vCPUs (AMD EPYC, Intel Xeon).", "r²SCAN relaxation of the glass in our DFT code, 6 runs (100 atoms): 135 to 831 s each on 16 vCPUs (AMD EPYC).", "levels of the glass in our DFT code, once with HSE06 and twice with dielectric-dependent PBE0, 6 runs (100 atoms): 531 to 915 s each on 16 vCPUs (AMD EPYC, Intel Xeon).", "melt and quench of the insulator on the channel with PET-MAD, 10 runs (214 atoms): 497 to 2,232 s each on 16 vCPUs (AMD EPYC, Intel Xeon).", "r²SCAN relaxation of the stack in our DFT code, 10 runs (214 atoms): 142 to 406 s each on 16 vCPUs (Intel Xeon)."]}